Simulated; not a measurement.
{"step": "Ir(C2H5)Cl2* + H* → IrCl2* + C2H6*", "face": "Ir(111)", "about": "Part of a network of reactions for the thermal atomic layer deposition of Ir on itself. The slab was cut from the crystal at rev-vdW-DF2's lattice (a = 3.859 Å), and is 11.1 Å thick, with its lowest 67% of atoms held. In rev-vdW-DF2's tests of this slab with Cl, CO and an adatom, a finer k-mesh than the energies' moved an energy of adsorption by up to 0.02 eV (1.0%), a wider cell (where the site was the same) by 0.05 eV (2.3%), and more held layers by 0.06 eV (2.9%), where the percentages are of those energies' mean size.", "method": "Plane-wave PAW DFT in our DFT code. rev-vdW-DF2 made the structures and vibrations, from starts that learned potentials proposed, and r²SCAN+rVV10, optB88-vdW and RPBE are single points on those structures. optB88-vdW is close kin to rev-vdW-DF2, so their agreement shows little, and RPBE has no dispersion, so it binds large fragments too weakly. A star marks what is adsorbed. Each fragment is alone in its cell on a clean face, where a film that grows is crowded and rough. Energies are electronic, with no zero-point energy unless they say so. The slab is Ir96, with its lowest 64 atoms held, in a cell of 1.03 nm² by 30 Å, with a dipole correction. Its k-mesh is 2×2 shifted for structures and 3×3 shifted for energies, which are extrapolated from a Gaussian smearing of 0.2 eV. Each energy had a search for lower electronic states. rev-vdW-DF2's also tested for a magnet, and the other methods have spin only where it found one. Wavenumbers are with the slab held still, so by the reduced mass the stretch of a bond to one of its atoms is too low, by up to about half where that atom is much the lighter. Reactants and products are each at their lowest found, and apart, from runs that aren't among those timed here. Atoms count as bonded within 1.22 times the sum of their covalent radii plus 0.1 Å, and hollows of different stacking aren't told apart.", "search": "The learned potential PET-MAD began 18 scans and 40 guesses with the bonds half made, and refined the lowest, which it also tried at 24 other places. Another learned potential climbed from 32 copies of the lowest tops. DFT tried 3 of the lowest paths, and a lower one may exist. Moves between sites and conformers are taken to be faster than the step. One calculator jumped between all these structures, which is the likely cause of any warning on its trajectory's energy.", "known_errors": ["Against 15 barriers of small molecules on Ru, Rh, Ir and NiAl, derived from measurements (three are those of functionals that match molecular beams, one of them RPBE), the mean absolute error was 0.41 eV (46% of the mean size) in rev-vdW-DF2, 0.50 (55%) in r²SCAN+rVV10, 0.35 (39%) in optB88-vdW and 0.16 (18%) in RPBE. On average rev-vdW-DF2 put the 7 from the gas 0.56 eV (77%) too low, the 5 splittings on the surface 0.29 eV (31%) too low and the 3 recombinations 0.28 eV (22%) too high. In rev-vdW-DF2, 29 differences between them of over 0.2 eV (0.87 on average) were 58% off, and 86% had the right sign. So rev-vdW-DF2 missed our pass mark (0.2 eV and 25%, with differences under 50% off and 85% right in sign). RPBE met it. Trends between faces are barely tested. No measured case had a halogen, a precursor or a large ligand, or was on Mo or a silicide.", "In all 26 whole reactions that were checked against tabulated enthalpies (of metal halides, carbonyls and RuO₄), all four methods put the way from the gaseous precursor to the film too far uphill, by a mean 1.6 to 1.9 eV a molecule (47% to 57% of the mean size). Their spread doesn't show this error, and how it's shared among the steps is unknown.", "A random 162 steps were searched again on PET-MAD alone, about three times as hard and from another seed. In rev-vdW-DF2 its top was over 0.1 eV lower (about 14% of a typical barrier) in 24, and that much higher in 11. Only 10 of the lower ones were converged saddles that lead to the products, and those were at most 0.5 eV lower.", "As a test of the program alone, VASP made r²SCAN+rVV10 single points on the same structures for 1099 steps of smaller fragments without spin. Its barriers differed from our DFT code's by a mean 0.004 eV (0.6% of their mean size), and by at most 0.03."], "outcome": "The top is a saddle that was converged on DFT's forces, with a negative curvature along its mode. DFT relaxations from its two sides gave the structures before and after it. Those could stop at 0.05 eV/Å, so either may be a shelf and no true minimum.", "top_above_the_reactants_eV": {"rev-vdW-DF2": 0.69, "r²SCAN+rVV10": 0.74, "optB88-vdW": 0.69, "RPBE": 0.57, "range": "0.17 eV, 25% of their mean size (0.05 eV without RPBE)"}, "reaction_energy_eV": {"rev-vdW-DF2": -0.01, "r²SCAN+rVV10": 0.14, "optB88-vdW": -0.11, "RPBE": -0.37, "range": "0.51 eV, 324% of their mean size (0.25 eV without RPBE)", "signs": "differ"}, "rates": {"about": "By transition-state theory, at kT/h over the highest in free energy of the top and the two sides, with no tunnelling, diffusion or count of equivalent paths. Where two fragments meet, a constant is per site, and is to be multiplied by both coverages. The adsorbate's atoms vibrate harmonically on a rigid slab, with imaginary modes and those under 50 cm⁻¹ raised to that, which understates the entropy of what is loosely bound.", "°C": [200, 300, 400], "forward": {"rev-vdW-DF2_zero_point_change_to_the_top_eV": -0.01, "rev-vdW-DF2_prefactor_over_the_top_at_300_°C_per_s": "6.8e+12", "log10_rate_constant_per_s": {"rev-vdW-DF2": [5.6, 6.9, 7.8], "r²SCAN+rVV10": [5.0, 6.4, 7.4], "optB88-vdW": [5.6, 6.9, 7.8], "RPBE": [6.9, 7.9, 8.7], "range": [1.9, 1.5, 1.3], "range_without_RPBE": [0.6, 0.5, 0.4]}}, "backward": {"rev-vdW-DF2_zero_point_change_to_the_top_eV": -0.06, "rev-vdW-DF2_prefactor_over_the_top_at_300_°C_per_s": "4.5e+10", "log10_rate_constant_per_s": {"rev-vdW-DF2": [3.8, 5.0, 5.8], "r²SCAN+rVV10": [4.9, 5.9, 6.6], "optB88-vdW": [2.8, 4.1, 5.1], "RPBE": [1.3, 2.9, 4.1], "range": [3.6, 3.0, 2.5], "range_without_RPBE": [2.1, 1.8, 1.5]}}}, "in_rev-vdW-DF2": {"apart": {"Ir(C2H5)Cl2*": "Ir to 3 Ir; Cl to 1 Ir (×2)", "H*": "H to 1 Ir", "IrCl2*": "Ir to 3 Ir; Cl to 1 Ir", "C2H6*": "no bond to the slab"}, "along_the_path": {"before": {"eV_against_the_top_on_the_structures_mesh": -0.74, "parting_Ir1–C2_Å": 2.07, "forming_C2–H11_Å": 3.78, "bonded": "Ir to 2 Ir; Cl to 1 Ir (×2); H to 1 Ir"}, "top": {"eV_against_the_top_on_the_structures_mesh": 0.0, "parting_Ir1–C2_Å": 2.19, "forming_C2–H11_Å": 1.53, "bonded": "Ir to 2 Ir; Cl to 1 Ir (×2)"}, "after": {"eV_against_the_top_on_the_structures_mesh": -0.62, "parting_Ir1–C2_Å": 3.68, "forming_C2–H11_Å": 1.1, "bonded": "Ir to 4 Ir; Cl to 1 Ir (×2)"}}, "at_the_top": {"bonds_to_the_slab_Å": {"Ir1–Ir(s)": [2.62, 2.74], "Cl9–Ir(s)": [2.38], "Cl10–Ir(s)": [2.39]}, "own_bonds_Å": {"Ir1–C2": 2.19, "C2–C5": 1.52, "Ir1–Cl9": 2.31, "Ir1–Cl10": 2.33, "Ir1–H11": 1.61}, "bader_charge_e": -0.2, "bader_charges_e": {"Ir1": 0.42, "C2": -0.11, "C5": 0.04, "Cl9": -0.35, "Cl10": -0.35}, "work_function_eV": {"clean": 5.75, "with_it": 4.7}, "d_band_centre_of_the_bonded_atoms_when_clean_eV": -2.13, "largest_move_of_a_slab_atom_Å": 0.08, "wavenumbers_cm-1": "716i 42 43 63 72 89 117 123 133 231 237 253 282 286 298 416 555 720 910 970 1027 1163 1221 1368 1388 1439 1444 2146 2832 2945 2985 3001 3033", "structure_Å": "Ir1 0.00 0.00 2.37; C2 -0.41 -0.54 4.45; H3 0.12 0.41 4.70; H4 -1.47 -0.41 4.72; C5 0.23 -1.73 5.16; H6 0.11 -1.61 6.25; H7 -0.25 -2.68 4.87; H8 1.30 -1.81 4.94; Cl9 2.05 -1.07 2.42; Cl10 -1.97 1.23 2.42; H11 -0.74 -1.22 3.11; Ir(s) -0.61 -1.10 0.07; Ir(s) 0.76 1.29 0.07; Ir(s) 2.17 -1.10 0.04; Ir(s) -2.01 1.31 0.03"}}, "notes_on_the_results": {"doubts": ["IrCl2* is 0.15 eV higher in rev-vdW-DF2 in the lowest pose found with no bond past the usual limit."]}, "run_times": ["a search for a fragment's poses with the learned potential PET-MAD (106 atoms): 1,029 s on 16 vCPUs (AMD EPYC).", "a search for a step's saddles with the learned potential PET-MAD (107 atoms): 3,254 s on 16 vCPUs (AMD EPYC).", "rev-vdW-DF2 search for a saddle and its ends in our DFT code, with the learned potential PET-MAD choosing the steps, 2 runs (107 atoms): 1,174 to 1,347 s each on 16 vCPUs (AMD EPYC).", "rev-vdW-DF2 relaxation of a slab in our DFT code (96 atoms): 58 s on 16 vCPUs (AMD EPYC).", "rev-vdW-DF2 single point on a slab in our DFT code, with a search for lower electronic states, 3 runs (96 to 107 atoms): 37 to 1,811 s each on 16 vCPUs (AMD EPYC, Intel Xeon).", "r²SCAN+rVV10 single point on a slab in our DFT code, with a search for lower electronic states, 2 runs (96 to 107 atoms): 276 to 292 s each on 16 vCPUs (AMD EPYC).", "optB88-vdW single point on a slab in our DFT code, with a search for lower electronic states, 2 runs (96 to 107 atoms): 70 to 98 s each on 16 vCPUs (AMD EPYC).", "RPBE single point on a slab in our DFT code, with a search for lower electronic states, 2 runs (96 to 107 atoms): 52 to 126 s each on 16 vCPUs (AMD EPYC).", "searches for saddles and their ends with a learned potential, and not DFT (107 atoms): 22 s on one shared H100.", "rev-vdW-DF2 force constants of an adsorbate by finite differences in our DFT code, 2 runs (107 atoms): 1,003 to 1,826 s each on 16 vCPUs (AMD EPYC, Intel Xeon)."]}